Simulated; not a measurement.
{"title": "On NiCl₂(10-14), one Ni atom takes 2 dmae in exchange for the surface's halide", "sort": "ligand exchange", "process": "A model of a step in thermal atomic layer etching. Materials and reagents are varied systematically, so this pair needn't be a known or workable etch.", "surface": "NiCl₂(10-14). The reacting atom is one of the top Ni atoms, chosen for its low coordination. It starts with 5 Cl as neighbours, of which no Cl is terminal.", "notation": "Each energy is that of its equation's right side less the left, so it's negative where energy is released. What isn't in square brackets is a gas. dmae is 2-dimethylaminoethoxide.", "series": [{"series": "On chlorides, heavier halides and chlorinated surfaces, a metal atom takes 2 dmae in exchange for the surface's halide", "what_changes": "the surface", "here": "NiCl₂(10-14)"}, {"series": "On the (10-14) face of a dichloride of the CdCl₂ type, a metal atom takes 2 dmae in exchange for the surface's halide", "what_changes": "the compound", "here": "NiCl₂"}, {"series": "On NiCl₂(10-14), one Ni atom takes 2 of an anionic ligand in exchange for the surface's halide", "what_changes": "the ligand", "here": "dmae"}, {"series": "On NiCl₂(10-14), one Ni atom takes one dmae after another", "what_changes": "their number", "here": 2}, {"series": "On chlorides, heavier halides and chlorinated surfaces, a metal atom takes as many dmae as its valence", "what_changes": "the surface", "here": "NiCl₂(10-14)"}], "method": {"slab": "The slab was cut from the crystal, at r²SCAN+rVV10's lattice, as a stoichiometric and nonpolar one whose ending the learned potential PET-MAD chose. Both its sides were relaxed in r²SCAN+rVV10 before its lowest atoms were held. Its ions start in high spin, all parallel. The searches for lower electronic states keep that order, and no Hubbard U is used. For this record DFT relaxed all but the 18 held atoms of the slab's 72 (Ni₂₄Cl₄₈), in a periodic cell of 12.48 by 12.48 Å at 112° (1.44 nm²) that is 27.5 Å high.", "dft": "Plane-wave PAW DFT in our DFT code, with a cutoff of 570 eV (around which the plane waves fade out), the Γ point alone, Gaussian smearing of 0.02 eV and a dipole correction. Each gas is one molecule in a box, at the same cutoff. Structures were converged on r²SCAN+rVV10's own forces, to 0.03 eV/Å unless a doubt says otherwise, by our optimiser, in which a learned potential only chooses the next point. Each energy is then a single point with a search for lower electronic states, magnetic ones included. The values in HSE06-D3(BJ), rev-vdW-DF2, RPBE and ωB97M-V are such single points on r²SCAN+rVV10's structures, and not those methods' own minima or saddles. RPBE has no dispersion term, so can put a state that dispersion binds, as it does a large adsorbed molecule, far too high.", "search": "Each changed surface was searched with the potential PET-MAD-S 1.6, learned from r²SCAN without spin, with D3(BJ) added, in 288 to 576 relaxations from random starts, short hot dynamics, ligands placed anew and hops of anions. That potential was shown Mg in place of Ni, and Zn for the reacting atom, and in a second search Ni itself there, for low spin. The lowest forms were then annealed and ranked again by a second learned potential, for further starts. Only forms in which every ligand is whole and bonded to the reacting atom, and no other metal atom has moved by over 1.6 Å, were counted. Those counts include a deeper search, from new starts and with more moves of anions, for the surface with 2 dmae on its Ni atom and 2 Cl fewer and the surface without its Ni atom and 2 Cl. The vacancy was also searched without the limit on moves, which gained 0.1 eV at most. Molecules' shapes and spins were searched with the learned potential OrbMol-v2. DFT relaxed the lowest one or few of each, and its own lowest is given. A lower form may exist.", "crystal": "The bulk crystal is NiCl₂ in the space group R-3m, relaxed in r²SCAN+rVV10, with a 7×7×7 mesh of k-points. It starts as a ferromagnet, and its largest moment in μB ends at 1.7 in HSE06-D3(BJ), 1.5 in RPBE, 1.4 in rev-vdW-DF2, 1.6 in r²SCAN+rVV10 and 1.7 in ωB97M-V."}, "known_errors": ["This sort missed our check against the temperatures at which chlorosilanes and TiCl₄ begin to etch fluoride powders, which tests only an order. Over 17 cases, the energy of an atom's whole removal from one flat face in r²SCAN+rVV10 put 28 of 38 like pairs (74%) in the measured order, where the mark was 75% and chance gives 50%. Those cases rest on seven slabs, and no other ligand or sort of surface was tested.", "A search with twice the effort and another seed led DFT to a form of one of the changed surfaces over 0.1 eV lower in 11 of 46 repeated cases (by up to 1.33 eV). Those repeats were made without any deeper search. On halides, slabs with 1.5 to 2.1 times the atoms changed 12 cases' energies by 0.076 eV on average (2.1% of their mean size), and by at most 0.22. VASP, on the same structures and where it found the same total moments, changed 26 cases' energies by 0.035 eV on average (1.3% of their mean size), and by at most 0.18. A finer k-mesh changed 24 cases' energies by 0.007 eV on average (0.2% of their mean size), and by at most 0.08.", "With two or more ligands on the atom, one search alone can miss a far lower form. ", "Molecules and crystals passed our check of the changes between like cases, against measured or tabulated enthalpies, which include the vibrations that these energies lack. r²SCAN+rVV10's mean errors, with their shares of the enthalpies' mean size, were 0.17 eV (5%) for 19 sublimations of halides, 0.10 eV (9%) for 13 gaseous dimers and adducts, 0.31 eV (33%) for 9 gas reactions that each exchange two to four F for Cl (half of it from InF₃ alone) and 0.33 eV (35%) for 4 reactions that form gaseous acetylacetonates. In the first two groups its values mostly lie above the enthalpies. On r²SCAN+rVV10's structures the four shares were 4, 8, 50 and 52% in HSE06-D3(BJ); 11, 10, 39 and 46% in rev-vdW-DF2; 43, 42, 41 and 53% in RPBE; 4, 5, 35 and 24% in ωB97M-V.", "Energies are electronic ones, extrapolated to no smearing, with no zero-point, thermal or entropy terms and no spin–orbit coupling. They hold for this slab and coverage, and the slab's size wasn't varied for this case.", "These are differences between minima. No barrier was calculated, nor any decomposition of the ligands, and each gas is the one written molecule, though some would condense or form larger ones."], "values": [{"quantity": "energy to take up the last ligand from its acid", "definition": "[the surface with 1 dmae on its Ni atom and 1 Cl fewer] + Hdmae → [the surface with 2 dmae on its Ni atom and 2 Cl fewer] + HCl", "eV": {"r²SCAN+rVV10": -0.36, "HSE06-D3(BJ)": -0.19, "rev-vdW-DF2": -0.21, "RPBE": 0.75, "ωB97M-V": -0.45}, "agreement": "The 4 methods with dispersion agree on the sign, and span 0.26 eV, or 72% of r²SCAN+rVV10's value. RPBE, without dispersion, has the opposite sign to r²SCAN+rVV10."}, {"quantity": "energy for the atom to leave with its ligands", "definition": "[the surface with 2 dmae on its Ni atom and 2 Cl fewer] → [the surface without its Ni atom and 2 Cl] + Ni(dmae)₂", "eV": {"r²SCAN+rVV10": 4.11, "HSE06-D3(BJ)": 4.1, "rev-vdW-DF2": 2.92, "RPBE": 0.71, "ωB97M-V": 4.56}, "agreement": "The 4 methods with dispersion agree on the sign, and span 1.64 eV, or 40% of r²SCAN+rVV10's value. RPBE, without dispersion, has the same sign as r²SCAN+rVV10."}, {"quantity": "energy for the atom to leave as its plain halide", "definition": "[the starting surface] → [the surface without its Ni atom and 2 Cl] + NiCl₂", "eV": {"r²SCAN+rVV10": 3.42, "HSE06-D3(BJ)": 3.31, "rev-vdW-DF2": 2.75, "RPBE": 1.39, "ωB97M-V": 3.47}, "agreement": "The 4 methods with dispersion agree on the sign, and span 0.72 eV, or 21% of r²SCAN+rVV10's value. RPBE, without dispersion, has the same sign as r²SCAN+rVV10."}, {"quantity": "energy of the whole removal from this site", "definition": "[the starting surface] + 2 Hdmae → [the surface without its Ni atom and 2 Cl] + Ni(dmae)₂ + 2 HCl", "eV": {"r²SCAN+rVV10": 3.01, "HSE06-D3(BJ)": 3.39, "rev-vdW-DF2": 2.12, "RPBE": 1.76, "ωB97M-V": 3.29}, "agreement": "The 4 methods with dispersion agree on the sign, and span 1.27 eV, or 42% of r²SCAN+rVV10's value. RPBE, without dispersion, has the same sign as r²SCAN+rVV10."}, {"quantity": "energy of the whole removal from the bulk crystal", "definition": "[one Ni atom's share of the bulk crystal] + 2 Hdmae → Ni(dmae)₂ + 2 HCl", "eV": {"r²SCAN+rVV10": 2.2, "HSE06-D3(BJ)": 2.65, "rev-vdW-DF2": 1.4, "RPBE": 1.26, "ωB97M-V": 2.44}, "agreement": "The 4 methods with dispersion agree on the sign, and span 1.25 eV, or 57% of r²SCAN+rVV10's value. RPBE, without dispersion, has the same sign as r²SCAN+rVV10."}], "notes": ["With 2 dmae, a form with a ligand on a neighbouring atom may lie lower.", "For Ni(dmae)₂, a form whose total moment is 2 μB larger lies only 0.24 eV higher in r²SCAN+rVV10. The other methods didn't calculate it.", "HSE06-D3(BJ)'s values are less sure, since the program warned of the surface with 2 dmae on its Ni atom and 2 Cl fewer (dispersion reference change).", "D3's coefficients for Ni switch near these structures, by a step of about 0.06 eV for each such atom, so HSE06-D3(BJ)'s values, and any that build on them, are less sure."], "states": {"about": "All of these are r²SCAN+rVV10's, unless a key names another method. An atom's number is its place in the cell, and a bonded neighbour is any atom within about 1.3 times the sum of the covalent radii. Atoms' moments are Hirshfeld's. A slab's gap and edges are those of the whole thin slab at its k-points, surface states and underside included, so they aren't the material's own. Where a molecule has no bound empty level, its LUMO is a state of its box. The dipole is the whole cell's, and is positive where its positive end is on top. Numbers differ from state to state. Positions are those of the reacting atom, its ligands and their bonded neighbours, or of the atoms around a vacancy, with the vacuum along +z.", "each": [{"state": "the starting surface", "formula": "Ni₂₄Cl₄₈", "bonded_neighbours_Å": {"Ni23": "Cl61 2.30, Cl66 2.30, Cl48 2.32, Cl58 2.41, Cl57 2.41"}, "bonds_that_tie_it_to_the_surface_Å": {"Ni23": [2.3, 2.3, 2.32, 2.41, 2.41]}, "bader_charges_e": {"Ni23": 1.11}, "moments_muB": {"cell": 48.0, "Ni23": 1.62, "sizes on the other Ni": "1.59 to 1.62"}, "gap_eV": {"r²SCAN+rVV10": 1.77, "HSE06-D3(BJ)": 3.66}, "band_edges_from_the_vacuum_eV": {"r²SCAN+rVV10": {"highest_filled": -6.74, "lowest_empty": -4.97}, "HSE06-D3(BJ)": {"highest_filled": -7.54, "lowest_empty": -3.88}}, "dipole_e_Å": 0.0, "positions_Å": "Ni23 9.66 1.98 13.49; Cl48 9.74 2.10 11.17; Cl57 9.17 4.34 13.56; Cl58 12.03 2.41 13.56; Cl61 10.26 -0.20 13.86; Cl66 7.41 1.73 13.87"}, {"state": "the surface with 1 dmae on its Ni atom and 1 Cl fewer", "formula": "Ni₂₄C₄H₁₀NOCl₄₇", "other_starts_relaxed_by_dft_lie_higher_by_eV": [0.0, 0.0, 0.0, 0.18, 0.18, 0.36], "bonded_neighbours_Å": {"Ni23": "O72 2.09, N75 2.15, Cl60 2.35, Cl65 2.38, Cl48 2.48, Cl57 2.52"}, "bonds_that_tie_it_to_the_surface_Å": {"Ni23": [2.35, 2.38, 2.48, 2.52]}, "ligands'_bonds_to_metal_atoms_Å": ["dmae: O72–Ni19 2.04, O72–Ni23 2.09, O72–Ni24 2.09, N75–Ni23 2.15"], "rise_from_its_starting_place_Å": 0.22, "bader_charges_e": {"Ni23": 1.15, "O72": -1.16, "N75": -1.03, "sum over the ligands": -0.46}, "moments_muB": {"cell": 48.0, "Ni23": 1.61, "O72": 0.17, "sizes on the other Ni": "1.58 to 1.62"}, "gap_eV": {"r²SCAN+rVV10": 1.62, "HSE06-D3(BJ)": 3.5}, "dipole_e_Å": 0.7}, {"state": "the surface with 2 dmae on its Ni atom and 2 Cl fewer", "formula": "Ni₂₄C₈H₂₀N₂O₂Cl₄₆", "other_starts_relaxed_by_dft_lie_higher_by_eV": [0.0, 0.12, 0.12, 0.13, 0.77, 0.84], "bonded_neighbours_Å": {"Ni23": "O71 2.14, O87 2.14, Cl48 2.27, Cl64 2.30, Cl59 2.30"}, "bonds_that_tie_it_to_the_surface_Å": {"Ni23": [2.27, 2.3, 2.3]}, "ligands'_bonds_to_metal_atoms_Å": ["dmae: O71–Ni19 2.05, O71–Ni23 2.14, O71–Ni24 2.10, N74–Ni24 2.16", "dmae: O87–Ni16 2.05, O87–Ni22 2.10, O87–Ni23 2.14, N90–Ni22 2.16"], "rise_from_its_starting_place_Å": -0.17, "bader_charges_e": {"Ni23": 1.16, "O71": -1.16, "N74": -1.03, "O87": -1.16, "N90": -1.03, "sum over the ligands": -0.99}, "moments_muB": {"cell": 48.0, "Ni23": 1.63, "O71": 0.16, "O87": 0.16, "sizes on the other Ni": "1.58 to 1.62"}, "gap_eV": {"r²SCAN+rVV10": 1.51, "HSE06-D3(BJ)": 3.38}, "band_edges_from_the_vacuum_eV": {"r²SCAN+rVV10": {"highest_filled": -5.2, "lowest_empty": -3.69}, "HSE06-D3(BJ)": {"highest_filled": -6.03, "lowest_empty": -2.65}}, "dipole_e_Å": 1.24, "positions_Å": "Ni16 9.19 4.39 11.20; Ni19 12.07 2.45 11.20; Ni22 7.02 4.02 13.70; Ni23 9.69 2.04 13.32; Ni24 12.54 0.30 13.70; Cl48 9.71 2.06 11.05; Cl59 10.24 -0.15 13.79; Cl64 7.46 1.73 13.79; O71 11.82 2.22 13.22; C72 12.48 3.01 14.20; C73 12.15 2.44 15.56; N74 12.68 1.06 15.71; C75 14.04 1.13 16.28; C76 11.85 0.28 16.65; H77 12.18 4.06 14.14; H78 13.56 3.00 14.02; H79 11.06 2.37 15.66; H80 12.51 3.08 16.37; H81 13.98 1.47 17.32; H82 14.66 1.83 15.71; H83 14.50 0.14 16.24; H84 11.85 0.75 17.64; H85 10.84 0.20 16.27; H86 12.27 -0.73 16.72; O87 9.06 4.08 13.22; C88 9.56 4.99 14.20; C89 9.15 4.47 15.56; N90 7.68 4.45 15.71; C91 7.27 3.38 16.65; C92 7.23 5.73 16.28; H93 9.14 5.99 14.02; H94 10.64 5.10 14.13; H95 9.62 5.05 16.37; H96 9.50 3.44 15.66; H97 6.18 3.39 16.73; H98 7.58 2.41 16.27; H99 7.70 3.56 17.64; H100 6.15 5.78 16.24; H101 7.57 5.81 17.32; H102 7.65 6.56 15.71"}, {"state": "Hdmae", "formula": "C₄H₁₁NO", "bonded_neighbours_Å": {"H1": "O2 0.97"}, "bader_charges_e": {"H1": 0.57, "O2": -1.14, "N5": -1.05}}, {"state": "HCl", "formula": "HCl", "bonded_neighbours_Å": {"H1": "Cl2 1.28"}, "bader_charges_e": {"H1": 0.29, "Cl2": -0.29}}, {"state": "the surface without its Ni atom and 2 Cl", "formula": "Ni₂₃Cl₄₆", "other_starts_relaxed_by_dft_lie_higher_by_eV": [0.0, 1.11], "bonded_neighbours_Å": {"Cl47": "Ni19 2.32, Ni16 2.32", "Cl57": "Ni23 2.20, Ni19 2.41", "Cl56": "Ni22 2.20, Ni16 2.41", "Ni23": "Cl57 2.20, Cl59 2.24, Cl60 2.29, Cl58 2.30", "Ni22": "Cl56 2.20, Cl63 2.24, Cl54 2.29, Cl45 2.29", "Cl59": "Ni23 2.24, Ni17 2.34", "Ni21": "Cl52 2.36, Cl53 2.37, Cl55 2.38, Cl58 2.40, Cl33 2.40, Cl60 2.44", "Ni17": "Cl61 2.29, Cl33 2.32, Cl59 2.34, Cl48 2.39, Cl60 2.41"}, "moments_muB": {"cell": 46.0, "sizes on the other Ni": "1.59 to 1.64"}, "gap_eV": {"r²SCAN+rVV10": 1.41, "HSE06-D3(BJ)": 3.27}, "dipole_e_Å": 0.2, "positions_Å": "Ni17 15.47 -1.84 13.50; Ni21 15.00 0.59 11.11; Ni22 6.77 4.25 13.47; Ni23 12.85 0.17 13.47; Cl47 9.73 2.09 11.12; Cl56 8.97 4.28 13.61; Cl57 12.05 2.21 13.61; Cl59 13.18 -2.00 13.97"}, {"state": "Ni(dmae)₂", "formula": "NiC₈H₂₀N₂O₂", "other_starts_relaxed_by_dft_lie_higher_by_eV": [0.24], "bonded_neighbours_Å": {"Ni1": "O18 1.83, O2 1.83, N21 1.92, N5 1.92"}, "bader_charges_e": {"Ni1": 0.94, "O2": -1.13, "N5": -1.0, "O18": -1.13, "N21": -1.0}, "homo_lumo_gap_eV": {"r²SCAN+rVV10": 2.03, "HSE06-D3(BJ)": 4.32}, "positions_Å": "Ni1 8.91 8.86 10.12; O2 10.44 9.84 10.43; C3 10.26 10.74 11.47; C4 9.38 10.08 12.52; N5 8.22 9.48 11.80; C6 7.61 8.40 12.60; C7 7.19 10.50 11.51; H8 9.79 11.68 11.14; H9 11.22 11.02 11.92; H10 9.03 10.75 13.31; H11 9.93 9.25 12.97; H12 6.80 7.96 12.03; H13 8.36 7.64 12.80; H14 7.23 8.81 13.55; H15 6.41 10.03 10.91; H16 6.78 10.90 12.44; H17 7.64 11.31 10.93; O18 7.38 7.90 9.80; C19 7.29 7.53 8.47; C20 8.69 7.19 7.98; N21 9.59 8.30 8.41; C22 10.99 7.85 8.46; C23 9.49 9.45 7.50; H24 6.64 6.65 8.35; H25 6.86 8.33 7.83; H26 8.77 7.03 6.90; H27 9.03 6.29 8.50; H28 11.32 7.53 7.47; H29 11.07 7.01 9.16; H30 11.60 8.67 8.83; H31 10.09 10.26 7.90; H32 9.84 9.17 6.50; H33 8.45 9.78 7.43"}, {"state": "NiCl₂", "formula": "NiCl₂", "bonded_neighbours_Å": {"Ni1": "Cl3 2.04, Cl2 2.04"}, "bader_charges_e": {"Ni1": 0.99, "Cl3": -0.49}, "moments_muB": {"molecule": 2.0, "Ni1": 1.55, "Cl2": 0.22, "Cl3": 0.22}}]}, "run_times": ["r²SCAN+rVV10 relaxation in our DFT code, with the learned potential PET-MAD choosing the steps, 24 runs (69 to 102 atoms): 149 to 1,460 s each on 16 vCPUs (AMD EPYC, Intel Xeon).", "r²SCAN+rVV10 single point in our DFT code, with a search for lower electronic states, 24 runs (69 to 102 atoms): 85 to 476 s each on 16 vCPUs (AMD EPYC, Intel Xeon).", "search for low forms with the learned potential PET-MAD and D3(BJ), 7 runs (69 to 102 atoms): 709 to 2,398 s each on 16 vCPUs (AMD EPYC, Intel Xeon).", "search for low forms with the learned potential PET-MAD and D3(BJ), 3 runs (69 to 72 atoms): 618 to 865 s each on 32 vCPUs (AMD EPYC, Intel Xeon).", "rev-vdW-DF2 single point in our DFT code, with a search for lower electronic states, 5 runs (69 to 102 atoms): 80 to 130 s each on 16 vCPUs (AMD EPYC, Intel Xeon).", "RPBE single point in our DFT code, with a search for lower electronic states, 5 runs (69 to 102 atoms): 42 to 78 s each on 16 vCPUs (AMD EPYC).", "HSE06-D3(BJ) single point in our DFT code, with a search for lower electronic states, 4 runs (69 to 87 atoms): 21 to 26 s each on one H200.", "ωB97M-V single point in our DFT code, with a search for lower electronic states, 4 runs (69 to 87 atoms): 49 to 65 s each on one H200.", "anneals by molecular dynamics, and relaxations with a learned potential, and not DFT, 4 runs (69 to 102 atoms): 67 to 121 s each on one shared H100.", "HSE06-D3(BJ) single point in our DFT code, with a search for lower electronic states (102 atoms): 24 s on one H100.", "ωB97M-V single point in our DFT code, with a search for lower electronic states (102 atoms): 47 s on one H100.", "search for a molecule's low forms with the learned potential OrbMol-v2, 4 runs (2 to 33 atoms): 9 to 212 s each on 8 vCPUs (AMD EPYC).", "r²SCAN+rVV10 relaxation of a molecule in our DFT code, with the learned potential OrbMol-v2 choosing the steps, 5 runs (2 to 33 atoms): 13 to 431 s each on 16 vCPUs (AMD EPYC).", "r²SCAN+rVV10 single point of a molecule in our DFT code, with a search for lower electronic states, 3 runs (2 to 17 atoms): 37 to 88 s each on 8 vCPUs (AMD EPYC).", "rev-vdW-DF2 single point of a molecule in our DFT code, with a search for lower electronic states, 3 runs (2 to 17 atoms): 21 to 54 s each on 8 vCPUs (AMD EPYC).", "RPBE single point of a molecule in our DFT code, with a search for lower electronic states, 3 runs (2 to 17 atoms): 9 to 25 s each on 8 vCPUs (AMD EPYC).", "HSE06-D3(BJ) single point of a molecule in our DFT code, with a search for lower electronic states, 2 runs (3 to 17 atoms): 13 to 17 s each on one H200.", "ωB97M-V single point of a molecule in our DFT code, with a search for lower electronic states, 2 runs (3 to 17 atoms): 19 to 22 s each on one H200.", "HSE06-D3(BJ) single point of a molecule in our DFT code, with a search for lower electronic states (2 atoms): 17 s on 8 vCPUs (AMD EPYC).", "ωB97M-V single point of a molecule in our DFT code, with a search for lower electronic states (2 atoms): 60 s on 8 vCPUs (AMD EPYC).", "r²SCAN+rVV10 single point of a molecule in our DFT code, with a search for lower electronic states, 2 runs (33 atoms): 248 to 260 s each on 16 vCPUs (AMD EPYC 9755, Intel Xeon).", "rev-vdW-DF2 single point of a molecule in our DFT code, with a search for lower electronic states (33 atoms): 105 s on 16 vCPUs (AMD EPYC).", "RPBE single point of a molecule in our DFT code, with a search for lower electronic states (33 atoms): 67 s on 16 vCPUs (Intel Xeon).", "HSE06-D3(BJ) single point of a molecule in our DFT code, with a search for lower electronic states (33 atoms): 545 s on 16 vCPUs (Intel Xeon).", "a run of our DFT code that needed more memory (33 atoms): 869 s on 16 vCPUs (Intel Xeon).", "ωB97M-V single point of a molecule in our DFT code, with a search for lower electronic states (33 atoms): 45 s on one H100.", "r²SCAN+rVV10 single point of the bulk crystal in our DFT code, with a search for lower electronic states (3 atoms): 4 s on 16 vCPUs (AMD EPYC).", "rev-vdW-DF2 single point of the bulk crystal in our DFT code, with a search for lower electronic states (3 atoms): 5 s on 16 vCPUs (AMD EPYC).", "RPBE single point of the bulk crystal in our DFT code, with a search for lower electronic states (3 atoms): 4 s on 16 vCPUs (AMD EPYC).", "HSE06-D3(BJ) single point of the bulk crystal in our DFT code, with a search for lower electronic states (3 atoms): 46 s on 16 vCPUs (AMD EPYC).", "ωB97M-V single point of the bulk crystal in our DFT code, with a search for lower electronic states (3 atoms): 14 s on one H200."]}